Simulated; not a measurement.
{"formula": "ZnSnAs2", "space_group": "I-42d", "property": "the gap and the moments in a hybrid functional", "method": {"name": "a hybrid functional, starting from the crystal as relaxed in r²SCAN+rVV10", "program": "dft", "settings": {"hybrid": "B3LYP"}, "run_in": "B3LYP", "as_run": ["The DFT code calculated the crystal as relaxed in r²SCAN+rVV10, with no atom moved, in B3LYP, which has 20% exact exchange at every range, with parameters fitted to molecules."], "in_general": "Bands and any moments are made self-consistent in the hybrid from the ground state's magnetic order, with atoms held and without spin–orbit coupling. The less a crystal screens, the more exact exchange it needs. In our tests against 125 nonmagnetic solids' measured gaps, HSE06 was mostly nearer where PBE0 gave under 5 eV, which averaged 0.5 too wide. PBE0 was nearer above. Beyond 6.5 eV both fell short. The DFT code gives the levels and the moments, and our own scripts find the band edges among them."}, "notes": ["The DFT code calculated the crystal as relaxed in r²SCAN+rVV10, with no atom moved, in B3LYP, which has 20% exact exchange at every range, with parameters fitted to molecules."], "values": {"band_gap_by_B3LYP_in_eV": 0.9}, "structure": {"cell": {"a": 5.84, "c": 11.715}, "sites": [["Zn", "4a", 0, 0, 0], ["Sn", "4b", 0, 0, 0.5], ["As", "8d", 0.2262, 0.25, 0.125]], "relaxed_in": "r²SCAN+rVV10", "starting_structure": "a measured one from the Crystallography Open Database"}, "notes_on_the_results": {"notes": ["Band gap (B3LYP): 0.90 eV, direct, at Γ. r²SCAN+rVV10's own gap is 0.37 eV, and direct."]}, "run_times": {"this_calculation": ["B3LYP single point (8 atoms, 75 k-points): 31 s on 16 vCPUs (Intel Xeon).", "B3LYP single point with band energies (8 atoms, 75 k-points, bands at 2 k-points): 60 s on 16 vCPUs (Intel Xeon).", "Together these used 24 vCPU-minutes."]}}